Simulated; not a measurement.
{"formula": "SmMoO4Cl", "space_group": "C2/m", "property": "dielectric response", "method": {"name": "r²SCAN perturbation theory, at 0 K", "program": "our DFT code", "known_error": "In our tests against measurements, in r²SCAN, electronic permittivities under 5, in transition metals' compounds, were typically 10% off (4 crystals), and static ones under 20 were 4% off (85, mostly measured at room temperature); in oxides with 4f in the core, three electronic ones were within 7% and four static ones under 30 were 1 to 22% off."}, "notes": ["The indices and the reflectance, at normal incidence, hold well below the gap and above the vibrations, and the polarisability is by Clausius and Mossotti's relation. A single permittivity is a mean over directions, and the single index and the reflectance follow from the mean electronic permittivity. The principal indices are listed lowest first, and the birefringence is their spread.", "Tensors have x along a and y in the plane of a and b, and a Born tensor is that of the atom at its site's listed position, with a row for each direction of the field. An element's sites are numbered in the structure's order.", "The listed frequencies are harmonic, at Γ and transverse, with each degenerate set given once. Stability away from Γ wasn't calculated.", "The remaining notes are on the crystal's structure and ground state.", "Sm is calculated as trivalent, with its 4f electrons held in the core, so their moment and levels are left out. Its PAW file is pslibrary's, regenerated with an added f projector that was set by agreement with VASP.", "Sm's empty 4f level may really lie below the conduction band, and narrow the gap.", "The gap in r²SCAN is usually too narrow, unless a real 4f level lies inside it."], "structure": {"cell": {"a": 10.383, "b": 7.38, "c": 6.918, "beta": 106.84}, "sites": [["Sm", "4i", 0.2229, 0, 0.1125], ["Mo", "4i", 0.3626, 0, 0.7324], ["O", "4i", 0.2947, 0, 0.4709], ["O", "4i", 0.4617, 0, 0.2053], ["O", "8j", 0.1969, 0.3142, 0.1513], ["Cl", "4i", 0.0104, 0, 0.7621]], "relaxed_in": "r²SCAN", "starting_structure": "a calculated one from the Materials Project"}, "values": {"static_permittivity": 8.69, "electronic_permittivity": 3.46, "ionic_permittivity": 5.23, "refractive_index": 1.86, "principal_refractive_indices": [1.793, 1.882, 1.903], "birefringence": 0.11, "reflectance_below_the_gap": 0.09, "electronic_polarisability_Å3_per_formula_unit": 13.6, "static_permittivity_tensor": [[9.52, 0, 0.06], [0, 8.16, 0], [0.06, 0, 8.38]], "electronic_permittivity_tensor": [[3.61, 0, 0.03], [0, 3.22, 0], [0.03, 0, 3.55]], "born_charges_e": [{"site": "Sm", "mean": 4.58, "tensor": [[4.89, 0, 0.1], [0, 4.3, 0], [0.04, 0, 4.55]]}, {"site": "Mo", "mean": 4.32, "tensor": [[4.45, 0, 0.02], [0, 3.89, 0], [-0.12, 0, 4.62]]}, {"site": "O1", "mean": -1.83, "tensor": [[-0.69, 0, -0.26], [0, -0.64, 0], [-0.33, 0, -4.15]]}, {"site": "O2", "mean": -1.82, "tensor": [[-3.82, 0, -0.9], [0, -0.64, 0], [-0.65, 0, -1.01]]}, {"site": "O3", "mean": -2.02, "tensor": [[-1.57, 0.86, 0.63], [0.89, -3.09, -0.85], [0.69, -0.64, -1.4]]}, {"site": "Cl", "mean": -1.21, "tensor": [[-1.69, 0, -0.22], [0, -0.74, 0], [-0.32, 0, -1.21]]}], "infrared_active_frequencies_cm-1": [70, 121, 135, 140, 158, 186, 213, 217, 230, 271, 288, 320, 335, 401, 768, 823, 905, 959], "permittivity_that_each_adds": [0.28, 0.08, 0.36, 0.74, 1.18, 0.92, 0.08, 0.37, 0.19, 0.03, 0.06, 0.0, 0.03, 0.08, 0.33, 0.25, 0.24, 0.02], "other_optical_frequencies_cm-1": [52, 82, 90, 103, 115, 119, 161, 172, 178, 210, 220, 231, 292, 307, 329, 352, 395, 812, 838, 869, 965], "highest_polar_longitudinal_frequency_cm-1": 997}, "ground_state": {"method": "r²SCAN", "program": "our DFT code", "energy_above_hull_meV_per_atom": 0, "magnetic_order_without_4f_moments": "none"}, "notes_on_the_results": {"notes": ["Of the 5.23 that the ions add to the mean permittivity, 1.18 comes from the vibration at 158 cm⁻¹ (kinetic energy 50% Sm, 26% Mo and 19% O), 0.92 from that at 186 cm⁻¹ (36% Cl, 35% Sm and 24% O) and 0.74 from that at 140 cm⁻¹ (40% Sm, 37% O and 15% Mo). The lowest vibration that adds 0.1 or more is at 70 cm⁻¹ (70% Cl and 21% O), and adds 0.28. The polar vibrations' mean frequency, weighted by what each adds and taken over inverse squares, is 158 cm⁻¹.", "The lowest optical vibration's kinetic energy is 87% Cl, and the highest one's 99% O.", "The structure's symmetry forbids piezoelectricity."]}, "run_times": {"this_property": ["Our DFT code, r²SCAN DFPT Γ-point phonons, permittivity and Born charges with their ground state (14 atoms, 45 k-points, 96-point k-mesh for the field's response in a reduced basis, 256-point k-mesh for the sum of the electric susceptibility): 7.7 min on 16 vCPUs (Intel Xeon)."]}}